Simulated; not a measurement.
{"material": "amorphous C₅₅B₄₀H₅ at 2.449 g/cm³", "nominal_atomic_percent": {"B": 40.0, "C": 55.0, "H": 5.0}, "how_its_cells_were_made": "Learned potentials (NEPs) cooled 6 melts of about 103 atoms (starting temperature 3700 to 4000 K) at 33 to 130 K/ps, at the stated density. Of several coolings of each, the amorphous one of lowest energy was annealed by the learned potential PET-MAD. The amorphous ones were 5 from NEP89. VASP, in r²SCAN+rVV10 without spin, then relaxed each glass's atoms at 0 K. Springs hindered gas molecules from forming while it was hot. The density is an input. So fast a quench leaves far more dangling bonds than a real film has, and the composition may really crystallise or unmix.", "remarks": ["Some of these results are doubtful; see the notes after them."], "cell": "Number 3 of 5. One cell's values scatter about the glass's.", "atoms_in_the_cell": {"B": 41, "C": 56, "H": 5}, "structure": {"method": "A learned potential's quench, last relaxed in r²SCAN+rVV10 by our DFT code.", "cubic_cell_side_angstrom": 9.126, "positions_angstrom": {"B": [[5.26, 6.92, 2.7], [0.72, 2.13, 2.67], [2.78, 6.15, 7.9], [0.57, 4.61, 3.68], [1.48, 6.88, 5.43], [7.38, 0.02, 8.9], [4.82, 8.28, 1.56], [6.43, 8.29, 2.24], [8.6, 5.07, 5.89], [2.72, 4.39, 2.3], [3.58, 8.53, 3.67], [9.05, 6.71, 6.15], [5.31, 8.28, 5.73], [7.79, 6.84, 0.7], [0.59, 6.32, 3.2], [1.97, 4.62, 5.31], [2.9, 6.14, 3.32], [6.17, 3.75, 6.15], [2.41, 2.96, 4.38], [5.02, 4.45, 8.28], [3.34, 4.07, 6.69], [7.74, 3.06, 4.28], [1.32, 2.34, 6.36], [3.06, 1.85, 6.59], [8.28, 2.81, 7.59], [1.35, 5.98, 1.0], [8.23, 2.32, 1.63], [6.34, 6.29, 8.51], [1.15, 7.07, 7.51], [4.07, 6.61, 1.22], [8.7, 0.09, 1.48], [4.74, 5.87, 6.12], [5.09, 1.88, 6.85], [0.81, 1.84, 8.8], [3.8, 1.0, 8.02], [4.58, 4.41, 4.36], [5.8, 1.97, 1.06], [9.07, 5.3, 8.19], [5.45, 0.71, 2.3], [5.31, 5.33, 1.93], [6.9, 5.28, 4.21]], "C": [[3.97, 0.19, 2.44], [9.01, 9.0, 3.02], [6.87, 4.55, 1.05], [0.01, 7.68, 3.66], [4.54, 4.26, 2.85], [1.33, 5.93, 8.6], [5.78, 5.16, 0.32], [3.91, 3.56, 1.82], [4.12, 7.06, 3.86], [1.2, 3.92, 6.51], [7.9, 0.76, 3.37], [5.75, 3.28, 7.59], [0.18, 1.42, 0.99], [5.57, 8.51, 7.26], [4.38, 7.78, 0.08], [5.42, 0.73, 7.82], [8.45, 7.35, 7.46], [6.39, 1.19, 8.84], [2.69, 6.02, 1.77], [5.45, 7.5, 8.23], [0.05, 5.5, 1.96], [6.55, 0.18, 3.47], [3.21, 8.59, 8.49], [1.68, 5.81, 4.29], [1.13, 0.68, 3.27], [6.91, 2.64, 8.43], [3.98, 5.27, 7.42], [7.66, 5.69, 1.71], [7.54, 8.28, 1.06], [2.24, 1.71, 5.25], [8.27, 2.13, 3.23], [0.26, 0.02, 5.56], [3.44, 2.13, 9.09], [2.92, 7.79, 5.9], [0.04, 7.82, 5.04], [2.56, 7.72, 7.37], [2.11, 2.78, 8.82], [5.86, 0.27, 4.78], [1.59, 3.45, 3.11], [2.6, 8.75, 4.88], [7.1, 3.13, 0.89], [7.9, 6.34, 8.38], [6.71, 2.62, 5.29], [4.35, 2.61, 0.89], [4.26, 7.13, 5.4], [8.18, 8.69, 7.63], [8.97, 4.17, 7.16], [0.25, 1.69, 7.3], [2.31, 3.16, 7.38], [1.46, 0.53, 4.75], [3.36, 3.96, 5.16], [8.31, 4.51, 4.46], [8.92, 0.43, 6.77], [5.79, 5.02, 5.31], [6.63, 5.95, 2.83], [5.9, 1.52, 5.48]], "H": [[3.28, 0.83, 1.91], [2.43, 8.78, 0.12], [0.24, 4.43, 1.78], [1.91, 0.24, 2.68], [1.95, 3.63, 0.36]]}}, "density": {"method": "It's an input.", "g_per_cm3": 2.45}, "pressure": {"method": "The static pressure at that density, in r²SCAN+rVV10 by our DFT code.", "known_error": "It was within 1.5 GPa of VASP's in 19 films. It depends on the quench, and isn't a prediction of a deposited film's stress.", "gpa": 4.7}, "thermal_conductivity": {"method": "Calculated by the harmonic theory of Allen and Feldman, in r²SCAN+rVV10 without spin, by our plane-wave PAW DFT code. That relaxed the cell's atoms again at its volume, to 0.003 eV/Å, and found its force constants by perturbation theory, at 500 eV and the k-point (¼, ¼, ¼). They were interpolated to 4×4×4 wavevectors. The long-ranged forces of the Born charges are left out in this cell, where the filled and empty levels at that k-point, which may be a defect's, lie within 0.5 eV, and the levels there are smeared by 0.05 eV. A mode's diffusivity sums its couplings to the others by the heat flux, and we gave that sum's delta function a Gaussian's standard deviation of 2.4 meV, which is four spacings of the lower half of the modes. The modes have Bose–Einstein statistics, and the structure is frozen at every temperature. Anharmonicity, the long free paths of sound waves, any electrons' heat and a film's interfaces are left out.", "known_error": "It failed its check, and can read far too low. For 17 films of silicon nitride, silicon and carbon at room temperature, it gave a median 0.7 of the measured value, and 0.4 to 1.0 for eight in ten. It told them apart no better than one constant does. Hydrogenated silicon came out at a third of the measured value, and a bulk diamond-like carbon at under a tenth. Three carbon films read 0.8 to 1.5 at room temperature, and 0.4 to 0.9 at 100 K.", "cautions": ["Some of these results are doubtful; see the notes after them."], "at_300_k_w_per_m_k": 1.71, "along_x_y_and_z_at_300_k_w_per_m_k": [1.55, 1.72, 1.86], "by_temperature_w_per_m_k": {"100 K": 0.422, "150 K": 0.79, "200 K": 1.15, "250 K": 1.46, "300 K": 1.71, "400 K": 2.07, "500 K": 2.3, "600 K": 2.45}, "notes_on_the_results": {"cautions": ["In this cell, halving or doubling the Gaussian changes the value at 100 K by 22%."]}}, "notes_on_the_results": {"remarks": ["1 of the 6 melts ended with crystallites or stacked layers, and is left out."]}, "run_times": ["r²SCAN+rVV10 relaxation, perturbation theory and Allen–Feldman sums in our DFT code (102 atoms): 264 s on 16 vCPUs (AMD EPYC)."]}